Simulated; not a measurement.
{"formula": "NaTlFeBr5", "space_group": "C2/c", "property": "magnetic ground state among collinear orders", "method": {"name": "r²SCAN+U+rVV10 (U = 2.5 eV on Fe)", "program": "dft", "known_error": "On oxides and halides with a U in our tests, it told rightly whether a magnet has a net moment or is an antiferromagnet in 158 of 184, missed measured ordered moments by 0.3 μB on average, and gave an order to 10 of 11 that really have none. Its competing phases and elements may have used any of our builds. Put on one zero, their energies agreed within 0.13 meV per atom in nine of ten, but about one magnetic run in fifty ended in another state."}, "notes": ["The moments are spins alone, and a site's is that within a sphere whose radius is about 0.4 of its atom's shortest bond.", "A label such as Br2 counts that element's sites, in the structure's order.", "The values with spin–orbit coupling rest on a further run, with no atom moved and the spins started along c. All the others leave it out.", "In our tests on five chlorides and bromides, the gap in r²SCAN with a U was up to 1.5 eV too narrow."], "caution": "Some of these results are doubtful; see the notes after them.", "structure": {"cell": {"a": 9.514, "b": 12.628, "c": 9.616, "beta": 113.82}, "sites": [["Na", "4a", 0, 0, 0], ["Tl", "4e", 0, 0.3311, 0.25], ["Fe", "4e", 0, 0.6728, 0.25], ["Br", "4e", 0, 0.0946, 0.25], ["Br", "8f", 0.1253, 0.2202, 0.6334], ["Br", "8f", 0.1714, 0.4329, 0.9481]], "relaxed_in": "r²SCAN+U+rVV10 (U = 2.5 eV on Fe)", "starting_structure": "a calculated one from the Alexandria database"}, "values": {"magnetic_order": "antiferromagnetic", "kind_of_order_is_decided_in_this_method": true, "net_moment_μB_per_formula_unit": 0.0, "site_moments_μB": {"Fe": [3.89, -3.89], "Br2": [0.12, -0.12], "Br3": [0.13, -0.13]}, "with_spin_orbit": {"sizes_of_spin_moments_μB": {"Fe": 3.89}}, "without_it_on_the_same_k_points": {"sizes_of_spin_moments_μB": {"Fe": 3.89}}, "list_of_orders": [{"order": "the ground state's order (spins opposed in none of the Fe–Fe pairs at 5.57 Å and half at 6.49 Å)", "energy_meV_per_magnetic_atom": -2.0}, {"order": "spins opposed in half of the Fe–Fe pairs at 5.57 Å and none at 6.49 Å", "energy_meV_per_magnetic_atom": -1.8}, {"order": "spins opposed in all of the Fe–Fe pairs at 5.57 Å and half at 6.49 Å", "energy_meV_per_magnetic_atom": -1.6}, {"order": "spins opposed in half of the Fe–Fe pairs at 5.57 Å and all at 6.49 Å", "energy_meV_per_magnetic_atom": -1.6}, {"order": "parallel spins", "energy_meV_per_magnetic_atom": 0}]}, "ground_state": {"method": "r²SCAN+U+rVV10", "program": "dft", "energy_above_hull_meV_per_atom": 63}, "notes_on_the_results": {"notes": ["By their coarse meshes of k-points, the list's energies can be several meV off.", "Spins are parallel out to 5.57 Å, and opposed in half of the Fe–Fe pairs at 6.49 Å and in half at 7.91 Å. The spins form (1 1 −1) layers 1.1 to 5.7 Å apart, two up and two down.", "This is the lowest state found from ten collinear starts. The list's distances and energies, per Fe, are from rougher runs with fewer k-points, on the structure relaxed from parallel spins. With the full k-points, and relaxed only where that promised a gain, this state lies 1.9 meV per Fe below parallel spins. Relaxing this order promised next to no gain, so its structure is the one to which the parallel start relaxed. The list leaves out further states, from −1.1 up."]}}